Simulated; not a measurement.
{"series": "Core levels of the products of the adsorption of the disubstituted silanes, SiH2X2, on bare CoSi₂(111), ending in a Si–Co–Si trilayer", "what_changes": "the group X", "about": "These values are gathered from the members' own records, and the series may have further members that aren't given here. A pair of members is compared in the methods that have both. The methods disagree on it if two put it in opposite orders, each by more than any stated margin, and it's otherwise too close to tell if one is within that margin. Signs are counted likewise. A percentage is null where the mean size is within the margin. Agreement between methods doesn't show that they're right.", "quantities": [{"quantity": "Si 2p3/2 binding energy from the Fermi level, in eV", "methods_and_checks": ["Plane-wave PAW DFT in VASP 6.6.1, as the difference of total energies with and without a core hole, corrected on a surface for the hole's periodic images. Each functional takes the same structure, which r²SCAN+rVV10 in our DFT code relaxed, mostly from a learned potential's proposal. Each element's binding energies are tied to one measured line, so the functionals' agreement on their size shows little, and it's their changes between members that test them. The runs have a frozen core, and on our test molecules r²SCAN's 2p shifts of Al, Si, P and S were on average 6 to 7% larger than all-electron PySCF's, by up to 0.6 eV, and some metals' were off by as large a share or more. A small shift whose initial- and final-state parts nearly cancel can be off by a larger one. A member with unlike atoms of an element gives the sort that its note names. Unless the quantity names an element, that atom can be of another element from one member to the next, as the one that binds comes first. Outside metals each face has its own zero, its vacuum level, so a change of binding energy between faces includes that of their potentials, and spectra wouldn't show it as it stands. Members can differ in their site and coverage, and their own records have the known errors."], "members": [{"member": "SiH2Cl2", "note": "2p3/2 of Si in ClH2Si, bonded to 2 H and Cl, and to Co and Si of the surface; its sort is unchecked against measurements", "r²SCAN": 100.6, "RPBE": 100.58, "PBEsol": 100.61}, {"member": "SiH2I2", "note": "2p3/2 of Si in SiH2, bonded to 2 H, and to Co and 2 Si of the surface; its sort is unchecked against measurements", "r²SCAN": 99.42, "RPBE": 99.49, "PBEsol": 99.55}, {"member": "SiH2(NEt2)2", "note": "2p3/2 of Si in C8H21N2Si, bonded to H and 2 N, and to Co of the surface; its sort is unchecked against measurements", "r²SCAN": 100.9, "RPBE": 100.9, "PBEsol": 100.91}, {"member": "SiH2(NHtBu)2", "note": "2p3/2 of Si in C8H21N2Si, bonded to H and 2 N, and to Co of the surface; its sort is unchecked against measurements", "r²SCAN": 100.3, "RPBE": 100.33, "PBEsol": 100.34}], "agreement": {"margin": 0.1, "all methods": {"on_each_member's_sign": {"agree": 4, "disagree": 0}, "on_each_pair's_order": {"agree": 6, "disagree": 0}}, "RPBE against r²SCAN": {"on_each_member's_sign": {"agree": 4, "disagree": 0}, "on_each_pair's_order": {"agree": 6, "disagree": 0}, "mean_difference": 0.02, "mean_absolute_difference_as_percent_of_the_mean_size": 0.0, "mean_absolute_difference_in_changes_between_members_as_percent_of_their_mean_size": 6.3}, "PBEsol against r²SCAN": {"on_each_member's_sign": {"agree": 4, "disagree": 0}, "on_each_pair's_order": {"agree": 6, "disagree": 0}, "mean_difference": 0.0475, "mean_absolute_difference_as_percent_of_the_mean_size": 0.0, "mean_absolute_difference_in_changes_between_members_as_percent_of_their_mean_size": 8.2}}}, {"quantity": "shift of the named atom's line from the free molecule's, in eV", "methods_and_checks": ["Plane-wave PAW DFT in VASP 6.6.1, as the difference of total energies with and without a core hole, corrected on a surface for the hole's periodic images. Each functional takes the same structure, which r²SCAN+rVV10 in our DFT code relaxed, mostly from a learned potential's proposal. Each element's binding energies are tied to one measured line, so the functionals' agreement on their size shows little, and it's their changes between members that test them. The runs have a frozen core, and on our test molecules r²SCAN's 2p shifts of Al, Si, P and S were on average 6 to 7% larger than all-electron PySCF's, by up to 0.6 eV, and some metals' were off by as large a share or more. A small shift whose initial- and final-state parts nearly cancel can be off by a larger one. A member with unlike atoms of an element gives the sort that its note names. Unless the quantity names an element, that atom can be of another element from one member to the next, as the one that binds comes first. Outside metals each face has its own zero, its vacuum level, so a change of binding energy between faces includes that of their potentials, and spectra wouldn't show it as it stands. Members can differ in their site and coverage, and their own records have the known errors."], "members": [{"member": "SiH2Cl2", "note": "2p3/2 of Si in ClH2Si, bonded to 2 H and Cl, and to Co and Si of the surface; counted from free SiH2Cl2's Si bonded to 2 H and 2 Cl; its sort is unchecked against measurements", "r²SCAN": -2.96, "RPBE": -3.05, "PBEsol": -2.92}, {"member": "SiH2I2", "note": "2p3/2 of Si in SiH2, bonded to 2 H, and to Co and 2 Si of the surface; counted from free SiH2I2's Si bonded to 2 H and 2 I; its sort is unchecked against measurements", "r²SCAN": -3.31, "RPBE": -3.29, "PBEsol": -3.22}, {"member": "SiH2(NEt2)2", "note": "2p3/2 of Si in C8H21N2Si, bonded to H and 2 N, and to Co of the surface; counted from free SiH2(NEt2)2's Si bonded to 2 H and 2 N; its sort is unchecked against measurements", "r²SCAN": 0.07, "RPBE": -0.06, "PBEsol": 0.05}, {"member": "SiH2(NHtBu)2", "note": "2p3/2 of Si in C8H21N2Si, bonded to H and 2 N, and to Co of the surface; counted from free SiH2(NHtBu)2's Si bonded to 2 H and 2 N; its sort is unchecked against measurements", "r²SCAN": -0.68, "RPBE": -0.78, "PBEsol": -0.67}], "agreement": {"margin": 0.1, "all methods": {"on_each_member's_sign": {"agree": 3, "disagree": 0, "too_close_to_tell": 1}, "on_each_pair's_order": {"agree": 6, "disagree": 0}}, "RPBE against r²SCAN": {"on_each_member's_sign": {"agree": 3, "disagree": 0, "too_close_to_tell": 1}, "on_each_pair's_order": {"agree": 6, "disagree": 0}, "mean_difference": -0.075, "mean_absolute_difference_as_percent_of_the_mean_size": 4.8, "mean_absolute_difference_in_changes_between_members_as_percent_of_their_mean_size": 3.7}, "PBEsol against r²SCAN": {"on_each_member's_sign": {"agree": 3, "disagree": 0, "too_close_to_tell": 1}, "on_each_pair's_order": {"agree": 6, "disagree": 0}, "mean_difference": 0.03, "mean_absolute_difference_as_percent_of_the_mean_size": 2.3, "mean_absolute_difference_in_changes_between_members_as_percent_of_their_mean_size": 2.9}}}, {"quantity": "shift from the substrate's own line, of a surface atom that the species has changed, in eV", "methods_and_checks": ["Plane-wave PAW DFT in VASP 6.6.1, as the difference of total energies with and without a core hole, corrected on a surface for the hole's periodic images. Each functional takes the same structure, which r²SCAN+rVV10 in our DFT code relaxed, mostly from a learned potential's proposal. Each element's binding energies are tied to one measured line, so the functionals' agreement on their size shows little, and it's their changes between members that test them. The runs have a frozen core, and on our test molecules r²SCAN's 2p shifts of Al, Si, P and S were on average 6 to 7% larger than all-electron PySCF's, by up to 0.6 eV, and some metals' were off by as large a share or more. A small shift whose initial- and final-state parts nearly cancel can be off by a larger one. A member with unlike atoms of an element gives the sort that its note names. Unless the quantity names an element, that atom can be of another element from one member to the next, as the one that binds comes first. Outside metals each face has its own zero, its vacuum level, so a change of binding energy between faces includes that of their potentials, and spectra wouldn't show it as it stands. Members can differ in their site and coverage, and their own records have the known errors."], "members": [{"member": "SiH2Cl2", "note": "2p3/2 of surface Si bonded to 3 Co and 3 Si, and to Cl of the species; its sort is unchecked against measurements", "r²SCAN": 0.23, "RPBE": 0.19, "PBEsol": 0.2}, {"member": "SiH2I2", "note": "2p3/2 of surface Co bonded to 7 Si, and to Si of the species; its sort is unchecked against measurements", "r²SCAN": 0.01, "RPBE": 0.0, "PBEsol": 0.0}, {"member": "SiH2(NEt2)2", "note": "2p3/2 of surface Co bonded to 7 Si, and to Si of the species; its sort is unchecked against measurements", "r²SCAN": 0.33, "RPBE": 0.3, "PBEsol": 0.29}, {"member": "SiH2(NHtBu)2", "note": "2p3/2 of surface Co bonded to 7 Si, and to Si of the species; its sort is unchecked against measurements", "r²SCAN": 0.19, "RPBE": 0.16, "PBEsol": 0.15}], "agreement": {"margin": 0.1, "all methods": {"on_each_member's_sign": {"agree": 3, "disagree": 0, "too_close_to_tell": 1}, "on_each_pair's_order": {"agree": 4, "disagree": 0, "too_close_to_tell": 2}}, "RPBE against r²SCAN": {"on_each_member's_sign": {"agree": 3, "disagree": 0, "too_close_to_tell": 1}, "on_each_pair's_order": {"agree": 4, "disagree": 0, "too_close_to_tell": 2}, "mean_difference": -0.0275, "mean_absolute_difference_as_percent_of_the_mean_size": 14.5, "mean_absolute_difference_in_changes_between_members_as_percent_of_their_mean_size": 9.0}, "PBEsol against r²SCAN": {"on_each_member's_sign": {"agree": 3, "disagree": 0, "too_close_to_tell": 1}, "on_each_pair's_order": {"agree": 4, "disagree": 0, "too_close_to_tell": 2}, "mean_difference": -0.03, "mean_absolute_difference_as_percent_of_the_mean_size": 15.8, "mean_absolute_difference_in_changes_between_members_as_percent_of_their_mean_size": 10.0}}}, {"quantity": "N 1s binding energy from the Fermi level, in eV", "methods_and_checks": ["Plane-wave PAW DFT in VASP 6.6.1, as the difference of total energies with and without a core hole, corrected on a surface for the hole's periodic images. Each functional takes the same structure, which r²SCAN+rVV10 in our DFT code relaxed, mostly from a learned potential's proposal. Each element's binding energies are tied to one measured line, so the functionals' agreement on their size shows little, and it's their changes between members that test them. The runs have a frozen core, and on our test molecules r²SCAN's 2p shifts of Al, Si, P and S were on average 6 to 7% larger than all-electron PySCF's, by up to 0.6 eV, and some metals' were off by as large a share or more. A small shift whose initial- and final-state parts nearly cancel can be off by a larger one. A member with unlike atoms of an element gives the sort that its note names. Unless the quantity names an element, that atom can be of another element from one member to the next, as the one that binds comes first. Outside metals each face has its own zero, its vacuum level, so a change of binding energy between faces includes that of their potentials, and spectra wouldn't show it as it stands. Members can differ in their site and coverage, and their own records have the known errors."], "members": [{"member": "SiH2(NEt2)2", "note": "1s of N in C8H21N2Si, bonded to 2 C and Si, and to Si of the surface; its sort is unchecked against measurements", "r²SCAN": 399.35, "RPBE": 399.37, "PBEsol": 399.51}, {"member": "SiH2(NHtBu)2", "note": "1s of N in C8H21N2Si, bonded to H, C and Si, and to Si of the surface; its sort is unchecked against measurements", "r²SCAN": 398.83, "RPBE": 398.86, "PBEsol": 398.95}], "agreement": {"margin": 0.1, "all methods": {"on_each_member's_sign": {"agree": 2, "disagree": 0}, "on_each_pair's_order": {"agree": 1, "disagree": 0}}, "RPBE against r²SCAN": {"on_each_member's_sign": {"agree": 2, "disagree": 0}, "on_each_pair's_order": {"agree": 1, "disagree": 0}, "mean_difference": 0.025, "mean_absolute_difference_as_percent_of_the_mean_size": 0.0, "mean_absolute_difference_in_changes_between_members_as_percent_of_their_mean_size": 1.9}, "PBEsol against r²SCAN": {"on_each_member's_sign": {"agree": 2, "disagree": 0}, "on_each_pair's_order": {"agree": 1, "disagree": 0}, "mean_difference": 0.14, "mean_absolute_difference_as_percent_of_the_mean_size": 0.0, "mean_absolute_difference_in_changes_between_members_as_percent_of_their_mean_size": 7.7}}}, {"quantity": "C 1s binding energy from the Fermi level, in eV", "methods_and_checks": ["Plane-wave PAW DFT in VASP 6.6.1, as the difference of total energies with and without a core hole, corrected on a surface for the hole's periodic images. Each functional takes the same structure, which r²SCAN+rVV10 in our DFT code relaxed, mostly from a learned potential's proposal. Each element's binding energies are tied to one measured line, so the functionals' agreement on their size shows little, and it's their changes between members that test them. The runs have a frozen core, and on our test molecules r²SCAN's 2p shifts of Al, Si, P and S were on average 6 to 7% larger than all-electron PySCF's, by up to 0.6 eV, and some metals' were off by as large a share or more. A small shift whose initial- and final-state parts nearly cancel can be off by a larger one. A member with unlike atoms of an element gives the sort that its note names. Unless the quantity names an element, that atom can be of another element from one member to the next, as the one that binds comes first. Outside metals each face has its own zero, its vacuum level, so a change of binding energy between faces includes that of their potentials, and spectra wouldn't show it as it stands. Members can differ in their site and coverage, and their own records have the known errors."], "members": [{"member": "SiH2(NEt2)2", "note": "1s of C in C8H21N2Si, bonded to 2 H, N and C; its sort is unchecked against measurements", "r²SCAN": 285.94, "RPBE": 285.95, "PBEsol": 285.96}, {"member": "SiH2(NHtBu)2", "note": "1s of C in C8H21N2Si, bonded to N and 3 C; the mean of 1 at 286.11 and 1 at 286.10 in r²SCAN; its own record has a doubt; its sort is unchecked against measurements. With a hole in every cell the work function is under 2 eV, so the species probably draws too many electrons.", "r²SCAN": 286.11, "RPBE": 286.15, "PBEsol": 286.24}], "agreement": {"margin": 0.1, "all methods": {"on_each_member's_sign": {"agree": 2, "disagree": 0}, "on_each_pair's_order": {"agree": 1, "disagree": 0}}, "RPBE against r²SCAN": {"on_each_member's_sign": {"agree": 2, "disagree": 0}, "on_each_pair's_order": {"agree": 1, "disagree": 0}, "mean_difference": 0.025, "mean_absolute_difference_as_percent_of_the_mean_size": 0.0, "mean_absolute_difference_in_changes_between_members_as_percent_of_their_mean_size": 17.6}, "PBEsol against r²SCAN": {"on_each_member's_sign": {"agree": 2, "disagree": 0}, "on_each_pair's_order": {"agree": 1, "disagree": 0}, "mean_difference": 0.075, "mean_absolute_difference_as_percent_of_the_mean_size": 0.0, "mean_absolute_difference_in_changes_between_members_as_percent_of_their_mean_size": 64.7}}}]}